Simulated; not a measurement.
{"formula": "ZrCr2", "space_group": "Fd-3m", "property": "the elastic constants, and the bulk, shear and Young's moduli", "method": {"name": "small strains, starting from the crystal as relaxed in revPBE", "program": "our DFT code", "run_in": "revPBE", "as_run": ["Our DFT code strained the relaxed crystal, in revPBE."], "in_general": "The cell is strained slightly along each independent direction, its atoms are relaxed, and the elastic constants are read from the stresses, in the ground state's own method and magnetic order. The moduli are Hill's means for a dense polycrystal at 0 K. They say how a perfect crystal gives at first, and nothing of when it yields or breaks. Our DFT code, VASP or ABINIT gives the forces and stresses, and our own scripts fit the constants to them. Outside our DFT code they also relax the atoms, and they correct VASP's stress for its cutoff."}, "notes": ["Our DFT code strained the relaxed crystal, in revPBE."], "values": {"bulk_modulus_in_GPa": 173, "shear_modulus_in_GPa": 56, "Young's_modulus_in_GPa": 151}, "structure": {"origin_choice": 2, "cell": {"a": 7.172}, "sites": [["Zr", "8a", 0.125, 0.125, 0.125], ["Cr", "16d", 0.5, 0.5, 0.5]], "relaxed_in": "revPBE", "starting_structure": "a measured one from the Crystallography Open Database"}, "notes_on_the_results": {"notes": ["Elastic constants in GPa (atoms relaxed under strains of about 2%): C₁₁ = 242, C₁₂ = 139, C₄₄ = 58.8.", "A polycrystal, by Hill's mean: bulk modulus 173 GPa, shear modulus 55.7 GPa, Young's modulus 151 GPa, Poisson's ratio 0.35."]}, "run_times": {"this_calculation": ["Our DFT code, revPBE relaxation in a fixed cell for the elastic constants, 2 runs (6 atoms, 14×14×14 k-mesh, 3 steps): 17 to 19 s each on 16 vCPUs (AMD EPYC)."]}}